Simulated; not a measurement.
{"formula": "PdO2", "space_group": "R-3m", "property": "effective masses", "method": {"name": "r²SCAN+rVV10 without spin–orbit coupling or phonons, as the bare bands' conductivity masses, averaged over each edge's carriers at 300 K", "program": "The DFT code and BoltzTraP2 26.3.1"}, "notes": ["A carrier's mass is the harmonic mean over directions.", "The distance to the next band is the least at one k-point, among the states within 0.1 eV of the edge.", "Coordinates of k are in the reciprocal axes of the conventional cell.", "The remaining notes are on the crystal's structure and ground state.", "In our tests on compounds of Rh, Ir, Pd, Pt or Au with oxygen or a halogen, the gap in r²SCAN+rVV10 was typically 30 to 50% narrower than HSE06's, which may itself be too wide."], "caution": "Some of these results are doubtful; see the notes after them.", "values": {"electron_mass_mₑ": 0.88, "electron_masses_by_direction_mₑ": {"in the ab plane": 0.84, "along c": 0.96}, "electron_density_of_states_mass_mₑ": 2.9, "effective_density_of_conduction_states_at_300_K_per_cm3": 1.3e+20, "conduction_bottom_at": "near k = (0.31, 0, 0.97)", "distance_to_the_next_conduction_band_eV": 1.21, "hole_mass_mₑ": 4.5, "hole_masses_by_direction_mₑ": {"in the ab plane": 3.4, "along c": 12}, "hole_density_of_states_mass_mₑ": 15, "effective_density_of_valence_states_at_300_K_per_cm3": 1.5e+21, "valence_top_at": "near k = (0.13, 0, 0.97)", "distance_to_the_next_valence_band_eV": 0.74}, "structure": {"cell": {"a": 3.048, "c": 12.755}, "sites": [["Pd", "3a", 0, 0, 0], ["O", "6c", 0, 0, 0.2573]], "relaxed_in": "r²SCAN+rVV10", "starting_structure": "a calculated one from the Open Quantum Materials Database"}, "ground_state": {"method": "r²SCAN+rVV10", "program": "dft", "energy_above_hull_meV_per_atom": 34, "magnetic_order": "none"}, "notes_on_the_results": {"notes": ["The valence band comes within 0.02 eV of its top at a point near k = (0.12, 0, 0.93) too.", "The gap of these bands, 1.33 eV, is well under HSE06's with spin–orbit coupling, 2.67, so their edges may be other states than the real ones, or have other shapes.", "The remaining notes are on the crystal's structure and ground state.", "The crystal's relaxation began in space group C2/m with 3 atoms in the primitive cell, and ended within 0.03 Å of the higher symmetry of space group R-3m.", "The crystal lies 34 meV per atom above another structure of this formula, one built by analogy with a form of PtO₂, in space group Pnnm."], "on_the_method": {"known_error": "We have no test on bands as narrow as its holes', whose masses depend strongly on the functional, and whose real carriers often hop as small polarons."}}, "run_times": {"this_property": ["r²SCAN+rVV10 single point with band energies, 6 runs (3 atoms, 256 k-points): from 5 s (bands at 61 k-points) to 8 s (bands at 428 k-points) on 4 vCPUs (AMD EPYC), summing to 36 s.", "BoltzTraP2, band interpolation and Boltzmann transport (3 atoms, 2 bands, 743 irreducible k-points): 41 s on 4 vCPUs (AMD EPYC).", "Together these used 5.1 vCPU-minutes."]}}